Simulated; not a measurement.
{"formula": "BaAu2Al3", "space_group": "C2/m", "property": "Bader charges", "method": {"name": "r²SCAN, with Bader's analysis of the density", "program": "our DFT code", "known_error": "In our tests on over 100 crystals, our DFT code's and VASP's mean charges of an element differed by 0.01 e in the median, and by about 0.3 e at most, in perchlorates, where our DFT code's match a calculation with all the electrons."}, "notes": ["Sites are numbered by element in the order of the structure's list, and are given only where an element's atoms differ by 0.05 e or more.", "A Bader charge is not an oxidation state: in a salt it's usually smaller, and in an alloy it also counts how the atoms share the space.", "Our own script averages the atoms' charges, and gives any maximum of the density on a bond between two like atoms of a non-metal or metalloid to those atoms.", "Electrons between the atoms, as in an electride, count as an atom's unless the density has a maximum there.", "The values leave out spin–orbit coupling."], "values": {"mean_charges_e": {"Ba": 1.26, "Au": -2.66, "Al": 1.35}, "charges_of_unlike_sites_e": {"Au1": -2.97, "Au2": -2.36, "Al1": 1.32, "Al2": 1.57, "Al3": 1.17}, "mean_basin_volumes_Å3": {"Ba": 28.2, "Au": 35.8, "Al": 11.4}}, "structure": {"cell": {"a": 16.455, "b": 4.318, "c": 8.231, "beta": 113.68}, "sites": [["Ba", "4i", 0.1521, 0, 0.0708], ["Au", "4i", 0.1784, 0, 0.6291], ["Au", "4i", 0.4794, 0, 0.8084], ["Al", "4i", 0.0281, 0, 0.3601], ["Al", "4i", 0.3174, 0, 0.5615], ["Al", "4i", 0.4062, 0, 0.3362]], "relaxed_in": "r²SCAN", "starting_structure": "a calculated one from the Alexandria database"}, "ground_state": {"method": "r²SCAN", "program": "our DFT code", "energy_above_hull_meV_per_atom": 57, "magnetic_order": "none"}, "run_times": {"this_property": ["Our DFT code, r²SCAN single point with Bader charges (12 atoms, 384 k-points): 24 s on 16 vCPUs (Intel Xeon)."]}}